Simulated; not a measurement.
{"material": "amorphous In₈₀Hf₂₀ oxide", "nominal_atomic_percent": {"Hf": 7.69, "In": 30.77, "O": 61.54}, "how_its_cells_were_made": "The learned potential PET-MAD-S 1.6 cooled 6 melts of about 98 atoms (starting temperature 3300 to 4400 K) at 74 to 290 K/ps, with its pressure corrected to DFT's, to 45% of their starting temperature, and then to 300 K in a few ps. VASP, in r²SCAN+rVV10 without spin, then relaxed each glass's atoms and volume at 0 K. Springs kept the hot anions from pairing. So fast a quench leaves more disorder than a real glass has, and the composition may really crystallise or unmix.", "cells": 6, "density": {"method": "The volume that VASP's r²SCAN+rVV10 gave after the learned potential's quench.", "known_error": "It was 4% from the measured density (root mean square) in 45 oxide glasses and dense films.", "g_per_cm3": 7.37}, "thermal_conductivity": {"method": "Calculated by the harmonic theory of Allen and Feldman, in r²SCAN+rVV10 without spin, by our plane-wave PAW DFT code. That relaxed each cell's atoms again at its volume, to 0.003 eV/Å, and found its force constants by perturbation theory, at 500 eV and Γ. They were interpolated to 4×4×4 wavevectors, with the long-ranged forces of the Born charges. A mode's diffusivity sums its couplings to the others by the heat flux, and we gave that sum's delta function a Gaussian's standard deviation of 0.99 to 1.1 meV, which is four spacings of the lower half of the modes. The modes have Bose–Einstein statistics, and the structure is frozen at every temperature. Anharmonicity, the long free paths of sound waves, any electrons' heat and a film's interfaces are left out.", "known_error": "It usually reads low, and it failed its check on films. For about 55 bulk oxide glasses at room temperature, it gave a median 0.8 of the measured value, and 0.65 to 1.1 for eight in ten. About a quarter of those were measured as diffusivities, which we multiplied by our own heat capacities. For 19 oxide and nitride films the median was 0.8 too, but that range was 0.5 to 1.6, and it predicted the changes between one laboratory's films no better than assuming none. In–Zn and In–Ga–Zn oxides read 0.45 to 0.75, and no oxide of Hf or Zr could be checked. Other temperatures are nearly unchecked, and the cold values can be much lower still, as Si₃N₄'s was at 100 K.", "numerical_tests": "In tests on three to fourteen oxide cells each, other k-points, a higher cutoff or HSE06 moved the value at 300 K by under 2%. Twice the atoms moved Al₂O₃'s by 2%, and SiO₂'s by −1 ± 8%. VASP's force constants, with our own sum, agreed within 3% in two cells.", "cautions": ["Some of these results are doubtful; see the notes after them."], "at_300_k_w_per_m_k": 0.784, "its_standard_error_over_the_cells": 0.007, "by_cell_at_300_k_w_per_m_k": {"1": 0.772, "2": 0.805, "3": 0.786, "4": 0.788, "5": 0.792, "6": 0.758}, "thermal_diffusivity_at_300_k_mm2_per_s": 0.317, "by_temperature_w_per_m_k": {"100 K": 0.432, "150 K": 0.571, "200 K": 0.67, "250 K": 0.737, "300 K": 0.784, "400 K": 0.84, "500 K": 0.87, "600 K": 0.887}, "notes_on_the_results": {"cautions": ["In cell 2, some interpolated modes away from Γ are imaginary, and are left out."]}}, "minimum_thermal_conductivity": {"method": "Cahill and Pohl's formula, for comparison, with the speeds of sound from Voigt's averages of VASP's r²SCAN+rVV10 elastic constants. For those a learned potential proposed how the ions follow a strain.", "known_error": "For about 75 oxides and nitrides, the value at 300 K was a median 1.0 times the measured one, and 0.7 to 1.6 for eight in ten. Such cells' Young's moduli average about a fifth under the measured ones, so the speeds are probably a tenth low.", "longitudinal_and_transverse_speeds_km_per_s": [4.85, 2.43], "at_300_k_w_per_m_k": 0.87, "at_high_temperature_w_per_m_k": 0.96}, "thermodynamics": {"method": "Our harmonic sums over the same r²SCAN+rVV10 modes of our DFT code, at constant volume.", "known_error": "They weren't checked against measurements. They leave out anharmonicity, expansion, the glass transition and the configurational entropy.", "heat_capacity_j_per_g_k": {"100 K": 0.153, "150 K": 0.22, "200 K": 0.271, "250 K": 0.309, "300 K": 0.335, "400 K": 0.367, "500 K": 0.385, "600 K": 0.396}, "vibrational_entropy_at_300_k_j_per_k_and_mole_of_atoms": 22.4, "zero_point_energy_mev_per_atom": 61.0}, "vibrations": {"method": "Our sums over the same harmonic r²SCAN+rVV10 modes and Allen–Feldman diffusivities of our DFT code, with the cells pooled. A participation ratio is 1 where all atoms share a mode's energy equally.", "known_error": "They weren't checked against measurements. In four cells of various glasses, VASP's wavenumbers agreed within about 5 cm⁻¹ (root mean square). So small a cell describes the lowest band poorly, and overstates a localised mode's participation ratio.", "columns": ["per cent of the modes", "their mean diffusivity in mm²/s", "per cent of the conductivity at 300 K", "their mean participation ratio at Γ", "per cent of the infrared intensity at Γ, by the Born charges of every cell"], "by_wavenumber_per_cm": {"0 to 50": [2.1, 0.778, 6.6, 0.2, 0.3], "50 to 100": [10.1, 0.443, 17.5, 0.27, 1.2], "100 to 150": [12.3, 0.393, 18.6, 0.31, 2.3], "150 to 200": [9.9, 0.353, 13.1, 0.35, 4.2], "200 to 250": [8.4, 0.251, 7.6, 0.36, 7.4], "250 to 300": [6.8, 0.217, 5.1, 0.33, 9.9], "300 to 350": [6.7, 0.252, 5.5, 0.28, 12.5], "350 to 400": [6.7, 0.275, 5.6, 0.28, 17.5], "400 to 450": [6.8, 0.283, 5.5, 0.28, 14.6], "450 to 500": [6.9, 0.271, 5.0, 0.28, 11.9], "500 to 550": [6.4, 0.254, 3.9, 0.27, 6.1], "550 to 600": [6.3, 0.225, 3.1, 0.23, 5.3], "600 to 650": [4.8, 0.196, 1.9, 0.18, 3.2], "650 to 700": [3.0, 0.127, 0.7, 0.1, 1.7], "700 to 750": [2.0, 0.063, 0.2, 0.07, 1.2], "750 to 800": [0.8, 0.024, 0.0, 0.04, 0.7]}}, "dielectric_response": {"method": "Perturbation theory in r²SCAN+rVV10 by our DFT code, on a shifted 2×2×2 mesh, with the ions' part from the harmonic modes at Γ. One soft mode can dominate that part in a cell, so these are medians over every cell.", "known_error": "These weren't themselves checked against measurements. In 356 oxide cells both constants were a median 2% above those of a method in VASP, whose static constant erred by about 25% against measured oxides. That one was 1.6 to 1.8 times too high for five of nine films with much La or Zr, and only 0.4 to 0.6 of the four highest measured constants, those of Nb₂O₅, SrTa₂O₆, LaLuO₃ and a bismuth borate.", "electronic_dielectric_constant": 4.39, "static_dielectric_constant": 17.2, "mean_born_charges_e": {"Hf": 4.86, "In": 3.29, "O": -2.25}}, "notes_on_the_results": {"remarks": ["2 of the 6 melts showed Bragg peaks at first, and ended amorphous only when cooled again, faster."]}, "run_times": ["r²SCAN+rVV10 relaxation, perturbation theory with a field and Allen–Feldman sums in our DFT code, 6 runs (96 to 99 atoms): 615 to 834 s each on 16 vCPUs (AMD EPYC)."]}